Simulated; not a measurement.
{"formula": "Pd9Cu2Sn", "space_group": "P4/mmm", "property": "Bader charges", "method": {"name": "r²SCAN, with Bader's analysis of the density", "program": "our DFT code", "known_error": "In our tests on over 100 crystals, our DFT code's and VASP's mean charges of an element differed by 0.01 e in the median, and by about 0.3 e at most, in perchlorates, where our DFT code's match a calculation with all the electrons."}, "notes": ["Sites are numbered by element in the order of the structure's list, and are given only where an element's atoms differ by 0.05 e or more.", "A Bader charge is not an oxidation state: in a salt it's usually smaller, and in an alloy it also counts how the atoms share the space.", "Our own script averages the atoms' charges, and gives any maximum of the density on a bond between two like atoms of a non-metal or metalloid to those atoms.", "Electrons between the atoms, as in an electride, count as an atom's unless the density has a maximum there.", "The values leave out spin–orbit coupling."], "values": {"mean_charges_e": {"Pd": -0.17, "Cu": 0.31, "Sn": 0.91}, "charges_of_unlike_sites_e": {"Pd1": -0.28, "Pd2": -0.11, "Pd3": -0.1, "Pd4": -0.2}, "mean_basin_volumes_Å3": {"Pd": 15.5, "Cu": 11.3, "Sn": 15.0}}, "structure": {"cell": {"a": 3.949, "c": 11.365}, "sites": [["Pd", "1a", 0, 0, 0], ["Pd", "2e", 0, 0.5, 0.5], ["Pd", "2g", 0, 0, 0.3385], ["Pd", "4i", 0, 0.5, 0.1755], ["Cu", "2h", 0.5, 0.5, 0.339], ["Sn", "1c", 0.5, 0.5, 0]], "relaxed_in": "r²SCAN", "starting_structure": "a calculated one from the Alexandria database"}, "ground_state": {"method": "r²SCAN", "program": "our DFT code", "energy_above_hull_meV_per_atom": 31, "magnetic_order": "none"}, "run_times": {"this_property": ["Our DFT code, r²SCAN single point with Bader charges (12 atoms, 486 k-points): 53 s on 4 vCPUs (Intel Xeon)."]}}